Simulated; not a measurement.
{"formula": "La2SnO2S3", "space_group": "Pnma", "property": "Bader charges", "method": {"name": "r²SCAN, with Bader's analysis of the density", "program": "our DFT code", "known_error": "In our tests on over 100 crystals, our DFT code's and VASP's mean charges of an element differed by 0.01 e in the median, and by about 0.3 e at most, in perchlorates, where our DFT code's match a calculation with all the electrons."}, "notes": ["Sites are numbered by element in the order of the structure's list, and are given only where an element's atoms differ by 0.05 e or more.", "A Bader charge is not an oxidation state: in a salt it's usually smaller, and in an alloy it also counts how the atoms share the space.", "Our own script averages the atoms' charges, and gives any maximum of the density on a bond between two like atoms of a non-metal or metalloid to those atoms.", "The values leave out spin–orbit coupling.", "The remaining notes are on the crystal's structure and ground state.", "The gap in r²SCAN is typically 20 to 30% too narrow, by our tests."], "structure": {"cell": {"a": 5.895, "b": 19.171, "c": 5.882}, "sites": [["La", "8d", 0.2479, 0.063, 0.0019], ["Sn", "4c", 0.3462, 0.25, 0.4294], ["O", "8d", 0.0007, 0.0004, 0.7487], ["S", "4c", 0.2573, 0.25, 0.0186], ["S", "8d", 0.2437, 0.1339, 0.5128]], "relaxed_in": "r²SCAN", "starting_structure": "a calculated one from the Materials Project"}, "values": {"mean_charges_e": {"La": 2.09, "Sn": 1.6, "O": -1.34, "S": -1.03}, "charges_of_unlike_sites_e": {"S1": -0.99, "S2": -1.06}, "mean_basin_volumes_Å3": {"La": 19.5, "Sn": 16.8, "O": 13.1, "S": 28.1}}, "ground_state": {"method": "r²SCAN", "program": "our DFT code", "energy_above_hull_meV_per_atom": 0, "magnetic_order": "none"}, "run_times": {"this_property": ["Our DFT code, r²SCAN single point with Bader charges (32 atoms, 80 k-points): 21 s on 16 vCPUs (AMD EPYC)."]}}